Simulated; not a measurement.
{"step": "Ni(CH2CHCH2)(Cp)* → Ni(CH2CHCH)(Cp)* + H*", "abbreviations": {"Cp": "cyclopentadienyl, C5H5"}, "face": "NiSi(010)", "about": "Part of a network of reactions for the thermal atomic layer deposition of NiSi on itself. The slab was cut from the crystal at rev-vdW-DF2's lattice (a = 5.156, b = 3.364, c = 5.600 Å), and is 6.7 Å thick, with its lowest 40% of atoms held and Ni and Si outermost. In rev-vdW-DF2 its surface energy is 16% above that of the lowest face that was tried, (111), at chemical potentials midway between those of the film's equilibria with its two neighbouring solids. In rev-vdW-DF2's tests of this slab with Cl, CO and an adatom, a finer k-mesh than the energies' moved an energy of adsorption by up to 0.01 eV (0.9%), a wider cell (where the site was the same) by 0.05 eV (3.9%), and more held layers by 0.03 eV (2.3%), where the percentages are of those energies' mean size. Large adsorbates in the wide cell also shift the top atoms sideways, by up to 0.5 Å, which those tests don't cover. ", "method": "Plane-wave PAW DFT in our DFT code. rev-vdW-DF2 made the structures and vibrations, from starts that learned potentials proposed, and r²SCAN+rVV10, optB88-vdW and RPBE are single points on those structures. optB88-vdW is close kin to rev-vdW-DF2, so their agreement shows little, and RPBE has no dispersion, so it binds large fragments too weakly. A star marks what is adsorbed. Each fragment is alone in its cell on a clean face, where a film that grows is crowded and rough. Energies are electronic, with no zero-point energy unless they say so. The slab is Ni40Si40, with its lowest 32 atoms held, in a cell of 1.16 nm² by 25 Å, with a dipole correction. Its k-mesh is 2×2 shifted for structures and 3×3 shifted for energies, which are extrapolated from a Gaussian smearing of 0.2 eV. Each energy had a search for lower electronic states. rev-vdW-DF2's also tested for a magnet, and the other methods have spin only where it found one. Wavenumbers are with the slab held still, so by the reduced mass the stretch of a bond to one of its atoms is too low, by up to about half where that atom is much the lighter. Reactants and products are each at their lowest found, and apart, from runs that aren't among those timed here. For a metal complex that any cycle doses, a whole silane, H2, O2, O3 and N2O, that is only among the forms in which it lands from the gas. Free molecules and solids were relaxed in rev-vdW-DF2 too, in cells and meshes of their own, and each method has one cutoff for them and the slab. Atoms count as bonded within 1.22 times the sum of their covalent radii plus 0.1 Å, and hollows of different stacking aren't told apart.", "search": "The learned potential PET-MAD began 18 scans and 40 guesses with the bonds half made, and refined the lowest, which it also tried at 24 other places. Another learned potential climbed from 32 copies of the lowest tops. A second search began from a low pose of Ni(CH2CHCH2)(Cp)* that DFT had relaxed. DFT tried 5 of the lowest paths, and a lower one may exist. Moves between sites and conformers are taken to be faster than the step. One calculator jumped between all these structures, which is the likely cause of any warning on its trajectory's energy.", "known_errors": ["Against 15 barriers of small molecules on Ru, Rh, Ir and NiAl, derived from measurements (three are those of functionals that match molecular beams, one of them RPBE), the mean absolute error was 0.41 eV (46% of the mean size) in rev-vdW-DF2, 0.50 (55%) in r²SCAN+rVV10, 0.35 (39%) in optB88-vdW and 0.16 (18%) in RPBE. On average rev-vdW-DF2 put the 7 from the gas 0.56 eV (77%) too low, the 5 splittings on the surface 0.29 eV (31%) too low and the 3 recombinations 0.28 eV (22%) too high. In rev-vdW-DF2, 29 differences between them of over 0.2 eV (0.87 on average) were 58% off, and 86% had the right sign. So rev-vdW-DF2 missed our pass mark (0.2 eV and 25%, with differences under 50% off and 85% right in sign). RPBE met it. Trends between faces are barely tested. No measured case had a halogen, a precursor or a large ligand, or was on Mo or a silicide.", "In all 26 whole reactions that were checked against tabulated enthalpies (of metal halides, carbonyls and RuO₄), all four methods put the way from the gaseous precursor to the film too far uphill, by a mean 1.6 to 1.9 eV a molecule (47% to 57% of the mean size). Their spread doesn't show this error, and how it's shared among the steps is unknown.", "A random 162 steps were searched again on PET-MAD alone, about three times as hard and from another seed. In rev-vdW-DF2 its top was over 0.1 eV lower (about 14% of a typical barrier) in 24, and that much higher in 11. Only 10 of the lower ones were converged saddles that lead to the products, and those were at most 0.5 eV lower.", "As a test of the program alone, VASP made r²SCAN+rVV10 single points on the same structures for 1099 steps of smaller fragments without spin. Its barriers differed from our DFT code's by a mean 0.004 eV (0.6% of their mean size), and by at most 0.03."], "outcome": "The top is a saddle that was converged on DFT's forces, with a negative curvature along its mode. DFT relaxations from its two sides gave the structures before and after it. Those could stop at 0.05 eV/Å, so either may be a shelf and no true minimum.", "top_above_the_reactants_eV": {"r²SCAN+rVV10": 0.96, "optB88-vdW": 0.86, "RPBE": 0.82}, "top_above_the_free_molecule_eV": {"r²SCAN+rVV10": -2.14, "optB88-vdW": -1.71, "RPBE": 0.2, "signs": "differ, but only by RPBE's"}, "reaction_energy_eV": {"rev-vdW-DF2": -0.61, "r²SCAN+rVV10": -0.8, "optB88-vdW": -0.57, "RPBE": -0.58, "range": "0.23 eV, 36% of their mean size (0.23 eV without RPBE)", "signs": "agree"}, "rates": {"about": "By transition-state theory, at kT/h over the highest in free energy of the top and the two sides, with no tunnelling, diffusion or count of equivalent paths. Where two fragments meet, a constant is per site, and is to be multiplied by both coverages. The adsorbate's atoms vibrate harmonically on a rigid slab, with imaginary modes and those under 50 cm⁻¹ raised to that, which understates the entropy of what is loosely bound.", "°C": [200, 300, 400], "forward": {"rev-vdW-DF2_zero_point_change_to_the_top_eV": -0.17, "rev-vdW-DF2_prefactor_over_the_top_at_300_°C_per_s": "1.0e+13", "log10_rate_constant_per_s": {"rev-vdW-DF2": [5.0, 6.5, 7.5], "r²SCAN+rVV10": [4.5, 6.1, 7.2], "optB88-vdW": [5.6, 6.9, 7.9], "RPBE": [5.9, 7.2, 8.2], "range": [1.4, 1.1, 1.0], "range_without_RPBE": [1.1, 0.8, 0.7]}}, "backward": {"rev-vdW-DF2_zero_point_change_to_the_top_eV": -0.07, "rev-vdW-DF2_prefactor_over_the_top_at_300_°C_per_s": "5.1e+13", "log10_rate_constant_per_s": {"rev-vdW-DF2": [-1.8, 1.0, 3.0], "r²SCAN+rVV10": [-4.4, -1.1, 1.1], "optB88-vdW": [-0.9, 1.8, 3.6], "RPBE": [-0.6, 2.0, 3.8], "range": [3.8, 3.1, 2.7], "range_without_RPBE": [3.5, 2.9, 2.5]}}, "from_the_gas": {"about": "Of an ideal gas that is trapped at every collision, and then either leaves or takes this step, on 15 sites a nm².", "collisions_per_site_and_s_at_10_Pa": [6300.0, 5700.0, 5300.0], "log10_chance_per_collision": {"rev-vdW-DF2": [0.0, 0.0, 0.0], "r²SCAN+rVV10": [0.0, 0.0, 0.0], "optB88-vdW": [0.0, 0.0, 0.0], "RPBE": [-6.9, -6.7, -6.5], "range": [6.9, 6.7, 6.5], "range_without_RPBE": [0.0, 0.0, 0.0]}}}, "in_rev-vdW-DF2": {"apart": {"Ni(CH2CHCH2)(Cp)*": "Ni to 1 Ni and 2 Si; C to 1 Si (×2); C to 1 Ni (×3)", "Ni(CH2CHCH)(Cp)*": "Ni to 3 Ni and 3 Si; C to 1 Ni (×3); C to 1 Si (×3)", "H*": "H to 1 Si"}, "along_the_path": {"before": {"eV_against_the_top_on_the_structures_mesh": -0.88, "parting_C2–H3_Å": 1.11, "bonded": "Ni to 1 Ni and 2 Si; C to 1 Si (×2); C to 1 Ni (×3)"}, "top": {"eV_against_the_top_on_the_structures_mesh": 0.0, "parting_C2–H3_Å": 1.49, "bonded": "Ni to 1 Ni and 2 Si; C to 1 Si (×2); H to 1 Si; C to 1 Ni (×2)"}, "after": {"eV_against_the_top_on_the_structures_mesh": -1.11, "parting_C2–H3_Å": 2.96, "bonded": "Ni to 1 Ni and 2 Si; C to 1 Si (×2); H to 1 Si; C to 1 Ni (×3)"}}, "at_the_top": {"bonds_to_the_slab_Å": {"Ni1–Si(s)": [2.23, 2.47], "Ni1–Ni(s)": [2.62], "C2–Si(s)": [1.91], "C10–Ni(s)": [2.31], "C12–Ni(s)": [2.22], "C14–Si(s)": [1.97]}, "own_bonds_Å": {"Ni1–C2": 2.26, "Ni1–C5": 2.11, "C2–C5": 1.45, "Ni1–C7": 2.28, "C5–C7": 1.39, "C10–C12": 1.39, "C12–C14": 1.5, "Ni1–C16": 2.06, "C14–C16": 1.51, "Ni1–C18": 2.12, "C10–C18": 1.47, "C16–C18": 1.42}, "bader_charge_e": -1.57, "bader_charges_e": {"Ni1": 0.14, "C2": -0.74, "C5": -0.08, "C7": -0.14, "C10": -0.1, "C12": -0.12, "C14": -0.55, "C16": -0.12, "C18": -0.11}, "work_function_eV": {"clean": 5.01, "with_it": 4.01}, "d_band_centre_of_the_bonded_atoms_when_clean_eV": -1.77, "largest_move_of_a_slab_atom_Å": 0.26, "wavenumbers_cm-1": "1249i 82 103 115 142 176 187 205 216 232 249 275 298 354 397 434 532 591 612 664 694 699 709 740 764 814 831 857 911 940 954 958 972 986 998 1049 1063 1095 1173 1192 1219 1233 1275 1307 1349 1375 1427 1486 2904 2921 3012 3021 3079 3087 3100 3107 3110", "structure_Å": "Ni1 0.00 0.00 1.54; C2 0.43 -2.22 1.63; H3 0.55 -3.68 1.38; H4 1.53 -2.18 1.61; C5 -0.14 -1.65 2.84; H6 0.52 -1.57 3.72; C7 -1.42 -1.13 2.93; H8 -1.75 -0.63 3.84; H9 -2.21 -1.42 2.23; C10 2.30 2.08 2.38; H11 3.33 1.94 2.70; C12 1.75 3.25 1.88; H13 2.25 4.22 1.88; C14 0.25 3.14 1.87; H15 -0.22 3.97 2.42; C16 -0.03 1.81 2.53; H17 -0.96 1.66 3.07; C18 1.21 1.18 2.81; H19 1.39 0.43 3.58; Si(s) 1.49 0.61 0.00; Si(s) -0.53 -1.87 0.02; Ni(s) -2.06 -0.13 -0.08; Si(s) 1.40 -4.46 0.04; Ni(s) 2.89 2.40 0.17; Si(s) -0.58 3.29 0.09"}}, "doubts": ["Some of these results are doubtful; see the notes after them."], "notes_on_the_results": {"doubts": ["Ni(CH2CHCH)(Cp)* has a ring that lies on the slab, and holds its Ni by only one carbon, so it's well on the way to splitting."]}, "run_times": ["a search for a fragment's poses with the learned potential PET-MAD (99 atoms): 1,119 s on 16 vCPUs (AMD EPYC).", "a search for a step's saddles with the learned potential PET-MAD, 2 runs (99 atoms): 526 to 2,849 s each on 16 vCPUs (AMD EPYC).", "rev-vdW-DF2 search for a saddle and its ends in our DFT code, with the learned potential PET-MAD choosing the steps, 3 runs (99 atoms): 466 to 3,519 s each on 16 vCPUs (AMD EPYC, Intel Xeon).", "rev-vdW-DF2 relaxation of a slab in our DFT code (80 atoms): 40 s on 16 vCPUs (Intel Xeon).", "rev-vdW-DF2 single point on a slab in our DFT code, with a search for lower electronic states, 3 runs (80 to 99 atoms): 38 to 618 s each on 16 vCPUs (Intel Xeon).", "r²SCAN+rVV10 single point on a slab in our DFT code, with a search for lower electronic states, 2 runs (80 to 99 atoms): 215 to 477 s each on 16 vCPUs (AMD EPYC, Intel Xeon).", "optB88-vdW single point on a slab in our DFT code, with a search for lower electronic states, 2 runs (80 to 99 atoms): 35 to 54 s each on 16 vCPUs (AMD EPYC).", "RPBE single point on a slab in our DFT code, with a search for lower electronic states, 2 runs (80 to 99 atoms): 28 to 46 s each on 16 vCPUs (AMD EPYC, Intel Xeon).", "searches for saddles and their ends with a learned potential, and not DFT (99 atoms): 23 s on one shared H100.", "rev-vdW-DF2 force constants of an adsorbate by finite differences in our DFT code, 4 runs (99 atoms): 417 to 674 s each on 16 vCPUs (AMD EPYC, Intel Xeon)."]}